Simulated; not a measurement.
{"formula": "Sr2Zn4InGe3", "space_group": "P-4m2", "property": "Bader charges", "method": {"name": "r²SCAN, with Bader's analysis of the density", "program": "our DFT code", "known_error": "In our tests on over 100 crystals, our DFT code's and VASP's mean charges of an element differed by 0.01 e in the median, and by about 0.3 e at most, in perchlorates, where our DFT code's match a calculation with all the electrons."}, "notes": ["Sites are numbered by element in the order of the structure's list, and are given only where an element's atoms differ by 0.05 e or more.", "A Bader charge is not an oxidation state: in a salt it's usually smaller, and in an alloy it also counts how the atoms share the space.", "Our own script averages the atoms' charges, and gives any maximum of the density on a bond between two like atoms of a non-metal or metalloid to those atoms.", "Electrons between the atoms, as in an electride, count as an atom's unless the density has a maximum there."], "values": {"mean_charges_e": {"Sr": 1.38, "Zn": 0.0, "In": -0.13, "Ge": -0.87}, "charges_of_unlike_sites_e": {"Zn1": 0.15, "Zn2": 0.14, "Zn3": -0.15, "Ge1": -0.65, "Ge2": -0.99}, "mean_basin_volumes_Å3": {"Sr": 19.2, "Zn": 17.6, "In": 24.5, "Ge": 25.5}}, "structure": {"cell": {"a": 4.375, "c": 10.95}, "sites": [["Sr", "2g", 0, 0.5, 0.2384], ["Zn", "1a", 0, 0, 0], ["Zn", "1b", 0.5, 0.5, 0], ["Zn", "2g", 0, 0.5, 0.6446], ["In", "1c", 0.5, 0.5, 0.5], ["Ge", "1d", 0, 0, 0.5], ["Ge", "2g", 0, 0.5, 0.8706]], "relaxed_in": "r²SCAN", "starting_structure": "a calculated one from the Alexandria database"}, "ground_state": {"method": "r²SCAN", "program": "our DFT code", "energy_above_hull_meV_per_atom": 2, "magnetic_order": "none"}, "run_times": {"this_property": ["Our DFT code, r²SCAN single point with Bader charges (10 atoms, 432 k-points): 47 s on 4 vCPUs (AMD EPYC)."]}}